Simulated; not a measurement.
{"formula": "FeRuP", "space_group": "P4/nmm", "property": "optical response and colour of a metal", "method": {"name": "r²SCAN", "program": "dft", "known_error": "In our tests on 21 metals, its reflectance near 633 nm missed the measured one by 4 percentage points in the median, but by 19 to 28 in copper, TiN and AuAl₂, and in an earlier test by 38 in VN."}, "notes": ["The spectrum is that of independent particles, without local fields or spin–orbit coupling. The free electrons' damping isn't calculated, but taken as 0.1 eV. The transitions between bands are smeared by 0.1 eV, and their lifetimes, which would smooth peaks and dips, are left out.", "A reflectance is a flat surface's at normal incidence, and the colour is that of its mirror reflection in daylight. They and ε are means over polarisations. The film is free-standing and has that mean ε, and the sunlight is AM1.5G. The sphere is far smaller than the wavelength, and a value for a range is a mean over photon energy.", "These are the figures of the magnetic order that is given, and can change much with that order. The plasma energy and colour can be far off if the moments are false.", "The lowest plasmon is taken as the first energy at which ε₁ rises through zero with an ε₂ under 2, or under 5 if that zero is sharp. The strongest peak of energy loss can lie far higher. Over 8 eV ε₁ often grazes zero, so the plasmon can be many eV wide, and another zero could have counted. Its energy hasn't been tested against measurement.", "The remaining notes are on the crystal's structure and ground state.", "r²SCAN puts the magnetic metals Cr, Fe and Co too low in energy beside many of their compounds, so one that has been made can seem unstable, most of all where that element is among its competing phases.", "In square sheets of Fe in tetrahedra, r²SCAN gives moments that are too large, and often a gap. Real crystals with such sheets are mostly metals, with smaller moments or, as in FeSe and LiFeAs, no magnetic order.", "r²SCAN can give a metal moments that are too large, or that the real one lacks, and can choose the wrong order."], "structure": {"origin_choice": 2, "cell": {"a": 3.481, "c": 6.068}, "sites": [["Fe", "2a", 0.75, 0.25, 0], ["Ru", "2c", 0.25, 0.25, 0.3562], ["P", "2c", 0.25, 0.25, 0.7289]], "relaxed_in": "r²SCAN", "starting_structure": "a calculated one from the Alexandria database"}, "values": {"unscreened_plasma_energy_of_free_electrons_eV": 2.25, "least_unscreened_plasma_energy_over_polarisations_eV": 1.91, "polarisation_of_plasmon_and_onset": "across c", "lowest_plasmon_eV": 23.79, "interband_onset_eV": null, "reflectance_percent": {"450 nm": 58, "550 nm": 59, "633 nm": 56, "650 nm": 56}, "permittivity_at_633_nm": {"ε1": 9.5, "ε2": 30}, "interband_ε2": {"0.5 eV": 21, "0.75 eV": 37, "1 eV": 38, "1.25 eV": 38, "1.5 eV": 33, "2 eV": 30, "3 eV": 15, "5 eV": 7.9}, "colour_CIELAB": {"L*": 81, "a*": -2, "b*": 1, "C*": 2}, "sunlight_absorbed_by_an_opaque_piece_percent": 42, "daylight_through_a_10_nm_film_percent": 14, "width_of_hyperbolic_range_eV": 0.0, "absorption_of_a_small_sphere_in_water_um2_per_um3": {"400 to 700 nm": 12, "700 to 1350 nm": 3.2}, "mean_interband_ε2_from_800_to_2500_nm": 35}, "ground_state": {"method": "r²SCAN", "program": "dft", "energy_above_hull_meV_per_atom": 14, "magnetic_order": "antiferromagnetic"}, "notes_on_the_results": {"notes": ["The free electrons' plasma energy is 2.25 eV (2.4 across c and 1.9 along c). The plasmon is given for light polarised across c, where the crystal conducts best. That polarisation's ε₁ first rises through zero at 0.37 eV, but with an ε₂ of 25 that is too damped to count as a plasmon. The lowest zero that is sharp, or has little loss, is the plasmon at 23.79 eV.", "Up to 8 eV, the mean ε₂ of the transitions between bands has local peaks of 41 at 1.1 eV and 10 at 6.3 eV. For light polarised across c, the ε₂ of the transitions between bands is already over 1 at 0.3 eV, the lowest energy that is looked at, so no onset is given. A clear window, in which it stays under 1 just above the plasmon, is looked for only where the plasmon lies under 5 eV.", "The absorption of a small sphere of it in water has no strong, clear peak between 0.5 and 5 eV, but rises to 46 μm² per μm³ by 5 eV. The sphere's plasmon needs ε₁ near −3.5 and a small ε₂.", "From 6.92 eV to 7.50 eV, ε₁ is negative for one polarisation and positive for another, and that is the widest of several such stretches. But to count as hyperbolic it has to be larger in size than ε₂ in both, and no such range is 0.05 eV wide. Within that stretch it comes nearest at 7.16 eV, where ε is 1.6 + 8.3i across c and −3.3 + 9.7i along c."]}, "run_times": {"this_property": ["r²SCAN single point with independent-particle optics (12 atoms, 588 k-points, 147-point k-mesh for the optics, 163 bands, k·p interpolation between the k-points, spin-polarised): 49 s on 16 vCPUs (Intel Xeon)."]}}